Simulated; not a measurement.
{"series": "Loss of nPr from M(nPr)Cl as a radical, in the gas", "what_changes": "the central atom, M", "about": "These values are gathered from the members' own records, and the series may have further members that aren't given here. A pair of members is compared in the methods that have both. The methods disagree on it if two put it in opposite orders, each by more than any stated margin, and it's otherwise too close to tell if one is within that margin. Signs are counted likewise. A percentage is null where the mean size is within the margin. Agreement between methods doesn't show that they're right.", "quantities": [{"quantity": "the reaction's enthalpy at 298 K, in kJ/mol", "methods_and_checks": ["Single points, in Gaussian bases, on PBE0-D3(BJ) structures, with shared vibrational and spin–orbit terms. CCSD(T) is in a triple-zeta basis, with MP2's correction to quadruple zeta. A member may never have been made. The check that follows covers only the members that are marked as within it. On 36 measured main-group bond enthalpies (nearly all to H, halogens or alkyls, and none of them to Ga or In), ωB97M-V is off by a mean of 10 kJ/mol (3.1%), and passes the marks that were set beforehand."], "members": [{"member": "Mg(nPr)Cl", "ωB97M-V": 251.2, "PBE0-D3(BJ)": 227.7, "r²SCAN-D4": 214.5, "ωB97M(2)": 237.8, "CCSD(T)": 245.3}, {"member": "Zn(nPr)Cl", "note": "Bonds like this one missed the check: ωB97M-V puts the first bonds of ZnEt2, CdMe2 and HgMe2 15 to 26% over their measured values, and CCSD(T) is high too.", "ωB97M-V": 294.1, "PBE0-D3(BJ)": 280.5, "r²SCAN-D4": 272.8, "ωB97M(2)": 300.2, "CCSD(T)": 312.4}, {"member": "Se(nPr)Cl", "note": "It's within the check.", "ωB97M-V": 255.9, "PBE0-D3(BJ)": 253.9, "r²SCAN-D4": 238.0, "ωB97M(2)": 266.2, "CCSD(T)": 261.9}, {"member": "Te(nPr)Cl", "note": "It's within the check. TeCl has a degenerate ground state, whose spin–orbit lowering (about 22 kJ/mol to first order) is treated only roughly, and may be missed in part or wholly. Every method shares that error.", "ωB97M-V": 213.8, "PBE0-D3(BJ)": 213.5, "r²SCAN-D4": 196.2, "ωB97M(2)": 224.7, "CCSD(T)": 221.9}], "agreement": {"margin": 4.0, "all methods": {"on_each_member's_sign": {"agree": 4, "disagree": 0}, "on_each_pair's_order": {"agree": 6, "disagree": 0}}, "PBE0-D3(BJ) against ωB97M-V": {"on_each_member's_sign": {"agree": 4, "disagree": 0}, "on_each_pair's_order": {"agree": 6, "disagree": 0}, "mean_difference": -9.85, "mean_absolute_difference_as_percent_of_the_mean_size": 3.9, "mean_absolute_difference_in_changes_between_members_as_percent_of_their_mean_size": 33.1}, "r²SCAN-D4 against ωB97M-V": {"on_each_member's_sign": {"agree": 4, "disagree": 0}, "on_each_pair's_order": {"agree": 6, "disagree": 0}, "mean_difference": -23.4, "mean_absolute_difference_as_percent_of_the_mean_size": 9.2, "mean_absolute_difference_in_changes_between_members_as_percent_of_their_mean_size": 24.7}, "ωB97M(2) against ωB97M-V": {"on_each_member's_sign": {"agree": 4, "disagree": 0}, "on_each_pair's_order": {"agree": 6, "disagree": 0}, "mean_difference": 3.47, "mean_absolute_difference_as_percent_of_the_mean_size": 4.0, "mean_absolute_difference_in_changes_between_members_as_percent_of_their_mean_size": 31.4}, "CCSD(T) against ωB97M-V": {"on_each_member's_sign": {"agree": 4, "disagree": 0}, "on_each_pair's_order": {"agree": 6, "disagree": 0}, "mean_difference": 6.62, "mean_absolute_difference_as_percent_of_the_mean_size": 3.8, "mean_absolute_difference_in_changes_between_members_as_percent_of_their_mean_size": 30.4}}}, {"quantity": "the length of the bond that breaks, in Å", "methods_and_checks": ["Relaxed in PBE0-D3(BJ), in the DFT code. On 33 measured gas-phase bond lengths, PBE0-D3(BJ) is off by a mean of 0.009 Å (0.5%), and passes the marks that were set beforehand."], "members": [{"member": "Mg(nPr)Cl", "PBE0-D3(BJ)": 2.086}, {"member": "Zn(nPr)Cl", "PBE0-D3(BJ)": 1.927}, {"member": "Se(nPr)Cl", "PBE0-D3(BJ)": 1.946}, {"member": "Te(nPr)Cl", "PBE0-D3(BJ)": 2.143}]}]}